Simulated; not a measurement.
{"formula": "Co10GeB3", "space_group": "Fm-3m", "property": "magnetocrystalline anisotropy and orbital moments", "method": {"name": "r²SCAN with spin–orbit coupling, by second variation with a local stand-in for r²SCAN's exchange–correlation kernel in the spins' response", "program": "dft", "known_error": "We haven't tested its orbital moments against measurements."}, "notes": ["Orbital moments are means over a site's atoms, within atomic spheres, in second variation, and positive where parallel to the atom's spin.", "The finest k-mesh has 125 points, with 154 empty bands and a smearing of 0.1 eV.", "An element's sites are numbered as they come in the structure.", "The remaining notes are on the crystal's structure and ground state.", "r²SCAN puts the magnetic metals Cr, Fe and Co too low in energy beside many of their compounds, so one that has been made can seem unstable, most of all where that element is among its competing phases.", "r²SCAN can give a metal moments that are too large, or that the real one lacks, and can choose the wrong order."], "values": {"anisotropy_constant_MJ_per_m3": null, "spin_magnetisation_T": 0.97, "orbital_moments_μB": {"spins along a": {"Co1": 0.025, "Co2": 0.069}}}, "structure": {"cell": {"a": 10.333}, "sites": [["Co", "32f", 0.3803, 0.3803, 0.3803], ["Co", "48h", 0, 0.1675, 0.1675], ["Ge", "8c", 0.25, 0.25, 0.25], ["B", "24e", 0.2796, 0, 0]], "relaxed_in": "r²SCAN", "starting_structure": "a calculated one from the Alexandria database"}, "ground_state": {"method": "r²SCAN", "program": "dft", "energy_above_hull_meV_per_atom": 61, "magnetic_order": "ferromagnetic"}, "notes_on_the_results": {"notes": ["Spin–orbit coupling is added to the collinear state by second variation. In r²SCAN the spin moments within atomic spheres are Co1 0.69, Co2 1.63, Ge −0.03, B −0.10 μB.", "The crystal and its order are cubic, so to second order in the coupling no direction is favoured. The fourth-order constant that is left isn't calculated. In a metal it is usually some hundredths of a MJ/m³, but can be much more where an atom has a large orbital moment."]}, "run_times": {"this_property": ["r²SCAN single point with force-theorem magnetic anisotropy (28 atoms, 5×5×5 k-mesh, spin-polarised): 66 s on 16 vCPUs (Intel Xeon)."]}}